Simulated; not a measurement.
{"material": "amorphous Al₆₁Si₂₆Ta₁₃ oxide", "nominal_atomic_percent": {"Al": 22.1, "O": 63.77, "Si": 9.42, "Ta": 4.71}, "how_its_cells_were_made": "The learned potential PET-MAD-S 1.6 cooled 6 melts of about 99 atoms (starting temperature 3700 to 4400 K) at 81 to 96 K/ps, with its pressure corrected to DFT's, to 45% of their starting temperature, and then to 300 K in a few ps. VASP, in r²SCAN+rVV10 without spin, then relaxed each glass's atoms and volume at 0 K. Springs kept the hot anions from pairing. So fast a quench leaves more disorder than a real glass has, and the composition may really crystallise or unmix.", "cell": "Number 3 of 6. One cell's values scatter about the glass's.", "atoms_in_the_cell": {"Al": 23, "O": 65, "Si": 9, "Ta": 5}, "structure": {"method": "A learned potential's quench, last relaxed in r²SCAN+rVV10 by our DFT code.", "cubic_cell_side_angstrom": 10.807, "positions_angstrom": {"Al": [[1.11, 8.05, 3.14], [5.43, 6.22, 10.5], [0.17, 0.09, 8.2], [6.37, 10.07, 1.17], [2.36, 1.9, 9.69], [10.07, 7.38, 5.75], [4.19, 3.76, 3.51], [6.68, 2.3, 1.67], [3.57, 8.75, 6.48], [10.1, 7.94, 9.05], [8.12, 6.17, 3.01], [1.79, 1.6, 2.91], [4.79, 0.96, 5.94], [9.64, 1.92, 3.49], [7.47, 0.42, 4.15], [9.29, 5.28, 7.94], [1.72, 7.46, 7.97], [3.84, 3.72, 6.31], [3.14, 10.12, 9.38], [10.59, 10.2, 5.07], [6.66, 3.13, 4.39], [2.13, 0.67, 5.79], [8.69, 10.79, 10.07]], "O": [[0.04, 7.7, 7.46], [7.89, 1.85, 2.97], [6.06, 1.31, 4.78], [10.11, 1.57, 8.06], [5.4, 2.86, 9.64], [9.26, 9.1, 6.04], [8.87, 3.87, 9.0], [10.08, 3.76, 0.68], [7.32, 9.13, 7.94], [2.26, 5.88, 8.38], [6.88, 3.46, 7.56], [2.74, 6.99, 0.96], [1.73, 0.41, 8.91], [3.29, 2.0, 6.17], [9.31, 0.35, 4.27], [0.09, 1.75, 2.25], [2.66, 8.91, 2.73], [9.7, 1.12, 0.08], [2.44, 9.44, 0.17], [4.22, 5.45, 3.12], [7.47, 3.41, 0.64], [10.36, 3.38, 4.12], [7.35, 7.57, 3.59], [5.11, 3.71, 5.12], [2.45, 7.42, 6.16], [5.65, 3.1, 2.78], [6.87, 9.65, 5.27], [5.69, 7.46, 9.37], [5.46, 6.84, 1.31], [4.87, 8.23, 3.92], [3.78, 0.9, 10.03], [1.36, 2.31, 0.17], [2.79, 4.83, 5.59], [7.69, 4.66, 3.92], [5.41, 1.05, 7.55], [7.64, 1.12, 9.11], [0.94, 7.74, 9.77], [5.03, 9.87, 9.17], [6.77, 10.03, 2.93], [0.43, 8.12, 1.53], [9.87, 9.75, 9.09], [9.83, 3.92, 6.86], [8.09, 0.57, 6.63], [8.17, 2.88, 5.48], [9.32, 6.37, 9.35], [1.21, 0.61, 4.3], [8.33, 6.0, 1.29], [3.58, 10.39, 5.78], [6.65, 5.14, 9.69], [4.05, 5.18, 10.24], [6.13, 0.95, 0.7], [9.57, 6.31, 4.01], [0.74, 10.63, 6.55], [2.73, 2.93, 3.38], [4.73, 9.47, 1.34], [0.41, 5.88, 5.65], [8.83, 6.18, 6.49], [4.56, 4.54, 7.82], [2.84, 0.62, 1.94], [2.06, 6.67, 3.7], [2.6, 3.32, 8.75], [7.65, 9.69, 0.1], [5.15, 8.32, 6.92], [2.78, 8.9, 8.12], [0.24, 8.59, 4.53]], "Si": [[5.94, 4.06, 8.7], [5.8, 8.63, 8.35], [3.23, 4.78, 8.94], [6.39, 8.74, 3.94], [1.95, 6.12, 5.24], [3.22, 9.95, 1.61], [1.58, 7.98, 0.42], [10.67, 2.23, 0.67], [7.9, 9.79, 6.58]], "Ta": [[4.02, 7.11, 2.47], [5.7, 1.03, 9.39], [8.57, 4.68, 10.79], [9.38, 4.64, 5.05], [8.55, 2.39, 7.43]]}}, "density": {"method": "The volume that VASP's r²SCAN+rVV10 gave after the learned potential's quench.", "known_error": "It was 4% from the measured density (root mean square) in 45 oxide glasses and dense films.", "g_per_cm3": 3.71}, "thermal_conductivity": {"method": "Calculated by the harmonic theory of Allen and Feldman, in r²SCAN+rVV10 without spin, by our plane-wave PAW DFT code. That relaxed the cell's atoms again at its volume, to 0.003 eV/Å, and found its force constants by perturbation theory, at 500 eV and Γ. They were interpolated to 4×4×4 wavevectors, with the long-ranged forces of the Born charges. A mode's diffusivity sums its couplings to the others by the heat flux, and we gave that sum's delta function a Gaussian's standard deviation of 1.4 meV, which is four spacings of the lower half of the modes. The modes have Bose–Einstein statistics, and the structure is frozen at every temperature. Anharmonicity, the long free paths of sound waves, any electrons' heat and a film's interfaces are left out.", "known_error": "It usually reads low, and it failed its check on films. For about 55 bulk oxide glasses at room temperature, it gave a median 0.8 of the measured value, and 0.65 to 1.1 for eight in ten. About a quarter of those were measured as diffusivities, which we multiplied by our own heat capacities. For 19 oxide and nitride films the median was 0.8 too, but that range was 0.5 to 1.6, and it predicted the changes between one laboratory's films no better than assuming none. In–Zn and In–Ga–Zn oxides read 0.45 to 0.75, and no oxide of Hf or Zr could be checked. Other temperatures are nearly unchecked, and the cold values can be much lower still, as Si₃N₄'s was at 100 K.", "at_300_k_w_per_m_k": 0.945, "along_x_y_and_z_at_300_k_w_per_m_k": [0.935, 0.979, 0.921], "by_temperature_w_per_m_k": {"100 K": 0.411, "150 K": 0.61, "200 K": 0.757, "250 K": 0.865, "300 K": 0.945, "400 K": 1.05, "500 K": 1.11, "600 K": 1.15}}, "dielectric_response": {"method": "Perturbation theory in r²SCAN+rVV10 by our DFT code, on a shifted 2×2×2 mesh, with the ions' part from the harmonic modes at Γ. One soft mode can dominate that part in a cell.", "known_error": "These weren't themselves checked against measurements. In 356 oxide cells both constants were a median 2% above those of a method in VASP, whose static constant erred by about 25% against measured oxides. That one was 1.6 to 1.8 times too high for five of nine films with much La or Zr, and only 0.4 to 0.6 of the four highest measured constants, those of Nb₂O₅, SrTa₂O₆, LaLuO₃ and a bismuth borate.", "electronic_dielectric_constant": 2.82, "static_dielectric_constant": 7.92, "mean_born_charges_e": {"Al": 2.83, "O": -1.85, "Si": 3.28, "Ta": 5.14}}, "run_times": ["r²SCAN+rVV10 relaxation, perturbation theory with a field and Allen–Feldman sums in our DFT code (102 atoms): 432 s on 16 vCPUs (AMD EPYC)."]}